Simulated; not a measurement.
{"formula": "Cs2NiPd3F12", "space_group": "C2/m", "property": "relaxed structure and formation energy", "method": {"name": "r²SCAN+U (U = 2.4 eV on Ni)", "program": "dft", "known_error": "On oxides and halides with a U in our tests, it missed measured formation enthalpies by 0.03 eV per atom and volumes by 1% on average. Its competing phases and elements may have used any of our builds. Put on one zero, their energies agreed within 0.13 meV per atom in nine of ten, but about one magnetic run in fifty ended in another state."}, "notes": ["A learned potential took the relaxation's first steps, and DFT finished it. No distortion of lower symmetry was looked for, except any that an order of spins or orbitals brings, so the crystal may be unstable against one.", "The hull is built from a list of measured and predicted phases of these elements, in the same method. Most of those were relaxed by a learned potential and then loosely by DFT, which in a few left the potential's cell as it was.", "The energies of the metals with a U, and of O₂, F₂ and Cl₂, each have a shift that is fitted to measured formation enthalpies.", "In our tests on fluorides of Cr and Co, the method favoured the metal's higher valence by about 0.2 eV per metal atom, which bears on the energy above the hull.", "A label such as Pd1 counts that element's sites, in the structure's order.", "The formation energy is relative to bcc Cs, Ni's fitted energy, fcc Pd (ferromagnetic in r²SCAN, unlike the real metal; the moments lower that metal by about 10 meV per Pd atom) and F₂'s fitted energy.", "Its gap is called direct or indirect in the zone of the magnetic cell, which is twice as large as the crystal's primitive cell and folds its bands.", "r²SCAN+U can choose the wrong magnetic order, or give one to a crystal that really has none."], "caution": "Some of these results are doubtful; see the notes after them.", "structure": {"cell": {"a": 12.679, "b": 7.924, "c": 7.316, "beta": 124.9}, "sites": [["Cs", "4i", 0.3727, 0, 0.6403], ["Ni", "2a", 0, 0, 0], ["Pd", "2c", 0, 0, 0.5], ["Pd", "4e", 0.25, 0.25, 0], ["F", "4i", 0.0841, 0, 0.3212], ["F", "4i", 0.3251, 0, 0.055], ["F", "8j", 0.1188, 0.1909, 0.0526], ["F", "8j", 0.1316, 0.2081, 0.6769]], "relaxed_in": "r²SCAN+U (U = 2.4 eV on Ni)", "before_relaxation": {"source": "a calculated one from the Alexandria database", "space_group": "R-3m", "cell": {"a": 7.877, "c": 17.794}, "sites": [["Cs", "6c", 0, 0, 0.3676], ["Ni", "3a", 0, 0, 0], ["Pd", "9d", 0.5, 0, 0.5], ["F", "18h", 0.1262, 0.8738, 0.1922], ["F", "18h", 0.1284, 0.8716, 0.9429]]}}, "values": {"formation_energy_eV_per_atom": -2.024, "energy_above_hull_meV_per_atom": 22, "band_gap_eV": 0.78, "gap_is_direct": true, "least_direct_gap_eV": 0.78, "density_g_per_cm3": 4.8, "volume_Å3_per_atom": 16.75, "magnetic_order": "antiferromagnetic", "kind_of_order_is_decided_in_this_method": false, "net_moment_μB_per_formula_unit": 0.0, "dimensions_of_bonding": 3, "is_polar": false, "nearest_neighbours_Å": {"Ni–F": 1.95, "Pd–F": 1.97, "Cs–F": 3.01}, "neighbours": {"Cs": "9 F at 3.01 to 3.62 Å [2 more F at 3.75 Å]", "Ni": "6 F (2 at 1.95 and 4 at 2.01 Å) [NiF₆ octahedron, angles 82 to 98°]", "Pd1": "6 F (2 at 2.11 and 4 at 2.17 Å) [PdF₆ octahedron, angles 81 to 99°]", "Pd2": "6 F (4 at 1.97 and 2 at 2.13 Å) [PdF₆ octahedron, angles 86 to 94°]", "F1 and F3": "1 Ni at 1.95 to 2.01 Å, 1 Pd at 1.97 to 2.11 Å (Ni–F–Pd 129 to 140°) and 1 Cs at 3.01 to 3.28 Å", "F2 and F4": "2 Pd at 1.97 to 2.17 Å (130 to 136° apart) and 2 Cs at 3.14 to 3.62 Å"}, "shortest_distances_of_other_pairs_Å": {"Ni–Pd": 3.66, "Pd–Pd": 3.75}, "lowest_mixture_of_other_formulas": [{"formula": "Cs2PdF6", "space_group": "Fm-3m", "share_of_atoms": 0.5, "formation_energy_eV_per_atom": -2.372, "structure_is_from": "the Materials Project"}, {"formula": "PdF2", "space_group": "Pa-3", "share_of_atoms": 0.333, "formation_energy_eV_per_atom": -1.426, "structure_is_from": "the Materials Project"}, {"formula": "NiF2", "space_group": "P4_2/mnm", "share_of_atoms": 0.167, "formation_energy_eV_per_atom": -2.309, "structure_is_from": "the Materials Project"}], "energy_above_that_mixture_meV_per_atom": 22}, "notes_on_the_results": {"notes": ["The crystal's relaxation began in space group R-3m with 18 atoms in the primitive cell, and didn't keep that symmetry.", "Through its 6 F, Ni shares corners with 6 Pd. Through its 6 F, each Pd shares corners with 2 Ni and 4 Pd (Pd–F–Pd 130 to 136°). That count leaves out Cs.", "The PdF₂ in the mixture lies 2 meV per atom below its usual form, which is in space group P4_2/mnm (COD 2310524).", "No other structure of this formula was found to lie lower.", "The magnetic order is undecided, since the lowest states are too close to rank with confidence.", "Against the structure on which the magnetic orders were first compared, the lowest one's relaxation strains the crystal by up to 4.4% and shifts atoms by up to 0.16 Å.", "Occupations of the d shells' natural orbitals, out of 1 for each spin, with U = 2.4 eV on Ni: Ni, majority 1.00 × 3, 0.99, 0.98 and minority 1.00 × 2, 0.99, 0.12, 0.09.", "The crystal has moments on Pd, which has no U, and in our tests on such compounds the gap in r²SCAN+U was typically a third of HSE06's."]}, "run_times": {"relaxation_and_ground_state": ["The learned potential PET-OMat, first guess at the structure, which DFT may not use (18 atoms): 11 s on 4 vCPUs (AMD EPYC).", "r²SCAN+U single point, 5 runs (18 atoms): from 10 s (98 k-points, light settings) to 29 s (98 k-points, spin-polarised, light settings) on 4 vCPUs (Intel Xeon), summing to 97 s.", "r²SCAN+U single point, 13 runs (spin-polarised): from 6 s (18 atoms, 128 k-points, light settings) to 2.2 min (36 atoms, 64 k-points, light settings) on 16 vCPUs, summing to 8.8 min.", "r²SCAN+U search for the lowest filling of the orbitals (18 atoms, 2×2×2 k-mesh, spin-polarised, light settings): 2.2 min on 4 vCPUs (Intel Xeon).", "r²SCAN+U relaxation, 3 runs (spin-polarised): from 24 s (18 atoms, 5×5×5 k-mesh, 9 steps) to 2.4 min (36 atoms, 72 k-points, 12 steps) on 16 vCPUs, summing to 3.7 min.", "r²SCAN+U single point with band energies, 3 runs (36 atoms, 72 k-points, spin-polarised): from 34 s (bands at 10 k-points) to 2.6 min (bands at 98 k-points) on 16 vCPUs, summing to 5.6 min.", "Together these used 5.1 vCPU-hours."]}}